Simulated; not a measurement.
{"formula": "LiAc3Ti2O9", "space_group": "P-3m1", "property": "electric field gradients and quadrupole couplings", "method": {"name": "r²SCAN", "program": "dft", "known_error": "In our tests on 74 crystals, 83 quadrupole couplings of various elements lay typically 10% from the measured ones, and within 25% four times in five, though small ones can be far off."}, "notes": ["The gradients are for atoms at rest. Vzz is the tensor's principal value of largest size. A coupling is the size of eQVzz/h, for the isotope's tabulated quadrupole moment Q (Stone, IAEA, INDC(NDS)-0833, 2021). A site's number counts its element's sites in the structure's order.", "We haven't compared a gradient at Ac1 and Ac2 with measurement, so the known error doesn't cover it.", "The values leave out spin–orbit coupling.", "The remaining notes are on the crystal's structure and ground state.", "In a wide-gap oxide of Ti, V, Nb, Ta, Mo or W, the gap in r²SCAN is typically 0 to 15% below the measured edge of absorption, by our tests."], "values": {"sites": {"Li": {"Vzz_1e21_V_per_m2": -0.073, "asymmetry": 0.0, "isotope": "7Li", "quadrupole_coupling_size_MHz": 0.07, "highest_NQR_line_MHz": 0.035}, "Ac1": {"Vzz_1e21_V_per_m2": -3.39, "asymmetry": 0.0}, "Ac2": {"Vzz_1e21_V_per_m2": 3.11, "asymmetry": 0.0}, "Ti": {"Vzz_1e21_V_per_m2": 0.45, "asymmetry": 0.0, "Vzz_axis": "along c", "isotope": "49Ti", "quadrupole_coupling_size_MHz": 2.66, "highest_NQR_line_MHz": 0.57}, "O1": {"Vzz_1e21_V_per_m2": 0.5, "asymmetry": 0.68, "isotope": "17O", "quadrupole_coupling_size_MHz": 0.307, "highest_NQR_line_MHz": 0.086}, "O2": {"Vzz_1e21_V_per_m2": -2.04, "asymmetry": 0.02, "isotope": "17O", "quadrupole_coupling_size_MHz": 1.26, "highest_NQR_line_MHz": 0.379}}}, "structure": {"cell": {"a": 5.599, "c": 6.893}, "sites": [["Li", "1a", 0, 0, 0], ["Ac", "1b", 0, 0, 0.5], ["Ac", "2d", "1/3", "2/3", 0.159], ["Ti", "2d", "1/3", "2/3", 0.6773], ["O", "3f", 0.5, 0, 0.5], ["O", "6i", 0.1714, 0.8286, 0.8258]], "relaxed_in": "r²SCAN", "starting_structure": "a calculated one from the Alexandria database"}, "ground_state": {"method": "r²SCAN", "program": "dft", "energy_above_hull_meV_per_atom": 0, "magnetic_order": "none"}, "run_times": {"this_property": ["r²SCAN single point with electric field gradients (15 atoms, 288 k-points): 30 s on 4 vCPUs (Intel Xeon)."]}}